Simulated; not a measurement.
{"formula": "NdMgPt", "space_group": "P-62m", "property": "plasma frequency and Fermi velocity", "method": {"name": "r²SCAN", "program": "Our DFT code and BoltzTraP2 26.3.1", "known_error": "In our tests on 28 metals, its plasma frequencies missed the measured ones by 13% in the median and were mostly too high, most of all in the magnets Fe and FeSn, at 1.7 and 2.6 times the measured."}, "notes": ["BoltzTraP2 interpolated the bands from 1403 irreducible k-points. The sums over the Fermi surface are at 300 K, without spin–orbit coupling. The plasma frequency is Drude's, unscreened. All electrons are taken to have one mean free path λ, which isn't calculated. Correlations that make electrons heavier are left out.", "The remaining notes are on the crystal's structure and ground state.", "Nd is calculated as trivalent, with its 4f electrons held in the core, so their moment and levels are left out. Its PAW file is pslibrary's, regenerated with an added f projector that was set by agreement with VASP.", "The ground state's values with spin–orbit coupling are our DFT code's without it, plus the changes that VASP finds in r²SCAN, since our DFT code can't add it with our PAW files that hold 4f electrons in the core."], "values": {"plasma_frequency_eV": 3.44, "rms_fermi_velocity_1e5_m_per_s": 3.48, "resistivity_times_mean_free_path_1e-16_ohm_m2": 15.9, "lowest_plasma_frequency_eV": 2.94, "highest_plasma_frequency_eV": 4.27, "resistivity_times_mean_free_path_along_best_axis_1e-16_ohm_m2": 10.9, "resistivity_times_mean_free_path_along_worst_axis_1e-16_ohm_m2": 20.6}, "structure": {"cell": {"a": 7.552, "c": 4.114}, "sites": [["Nd", "3f", 0.413, 0, 0], ["Mg", "3g", 0.7612, 0, 0.5], ["Pt", "1a", 0, 0, 0], ["Pt", "2d", "1/3", "2/3", 0.5]], "relaxed_in": "r²SCAN", "starting_structure": "a measured one from the Crystallography Open Database"}, "ground_state": {"method": "r²SCAN", "program": "our DFT code", "energy_above_hull_meV_per_atom": 0, "magnetic_order_without_4f_moments": "none"}, "notes_on_the_results": {"notes": ["The plasma frequency is 2.94 eV in the ab plane and 4.27 along c, with a root mean square of 3.44. On their own k-mesh, these sums have 0.84 states per eV and atom at the Fermi level.", "The resistivity times λ is 20.6 × 10⁻¹⁶ Ω m² in the ab plane and 10.9 along c, with a harmonic mean of 15.9."]}, "run_times": {"this_property": ["Our DFT code, r²SCAN single point with band energies (9 atoms, 270 k-points, bands at 42 k-points): 23 s on 4 vCPUs (AMD EPYC).", "Our DFT code, r²SCAN single point with band energies, 8 runs (9 atoms, 270 k-points): from 12 s (bands at 228 k-points) to 60 s (bands at 1,403 k-points) on 16 vCPUs (AMD EPYC), summing to 3.4 min.", "BoltzTraP2, band interpolation and Boltzmann transport, 5 runs (9 atoms, 7 bands): from 4 s (42 irreducible k-points) to 24 s (1,403 irreducible k-points) on 4 vCPUs (AMD EPYC), summing to 45 s.", "Together these used 59 vCPU-minutes."]}}